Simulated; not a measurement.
{"formula": "NaMgHSe", "space_group": "R-3m", "property": "effective masses", "method": {"name": "r²SCAN without spin–orbit coupling or phonons, as the bare bands' conductivity masses, averaged over each edge's carriers at 300 K", "program": "The DFT code and BoltzTraP2 26.3.1", "known_error": "In our tests against HSE06 with spin–orbit coupling, r²SCAN's mean masses were 8% off for the electrons of 12 semiconductors and 13% off for the holes of nine, which were mostly too light."}, "notes": ["A carrier's mass is the harmonic mean over directions.", "The distance to the next band is the least at one k-point, among the states within 0.1 eV of the edge.", "Coordinates of k are in the reciprocal axes of the conventional cell.", "The remaining notes are on the crystal's structure and ground state.", "The gap in r²SCAN is typically 20 to 30% too narrow, by our tests."], "values": {"electron_mass_mₑ": 0.55, "electron_masses_by_direction_mₑ": {"in the ab plane": 0.51, "along c": 0.65}, "electron_density_of_states_mass_mₑ": 1.2, "effective_density_of_conduction_states_at_300_K_per_cm3": 3.5e+19, "conduction_bottom_at": "zone-boundary point k = (0.5, 0, 0.5)", "distance_to_the_next_conduction_band_eV": 0.72, "hole_mass_mₑ": 1.0, "hole_masses_by_direction_mₑ": {"in the ab plane": 4.2, "along c": 0.42}, "hole_density_of_states_mass_mₑ": 2.3, "effective_density_of_valence_states_at_300_K_per_cm3": 8.8e+19, "valence_top_at": "Γ", "distance_to_the_next_valence_band_eV": 0.11}, "structure": {"cell": {"a": 4.079, "c": 34.408}, "sites": [["Na", "3a", 0, 0, 0], ["Na", "3b", 0, 0, 0.5], ["Mg", "6c", 0, 0, 0.2477], ["H", "6c", 0, 0, 0.195], ["Se", "6c", 0, 0, 0.3892]], "relaxed_in": "r²SCAN", "starting_structure": "a calculated one from the Alexandria database"}, "ground_state": {"method": "r²SCAN", "program": "dft", "energy_above_hull_meV_per_atom": 29, "magnetic_order": "none"}, "run_times": {"this_property": ["r²SCAN single point with band energies, 2 runs (8 atoms, 64 k-points): 4 s (bands at 5 k-points) and 9 s (bands at 48 k-points) on 4 vCPUs (Intel Xeon).", "r²SCAN single point with band energies, 4 runs (8 atoms, 64 k-points): from 4 s (bands at 186 k-points) to 13 s (bands at 320 k-points) on 16 vCPUs, summing to 29 s.", "BoltzTraP2, band interpolation and Boltzmann transport (8 atoms, 7 bands, 450 irreducible k-points): 21 s on 4 vCPUs (AMD EPYC).", "Together these used 10 vCPU-minutes."]}}